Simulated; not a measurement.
{"formula": "SbP2O6F", "space_group": "C2/c", "property": "phonon spectrum", "method": {"name": "harmonic phonons by finite displacements in r²SCAN+rVV10", "program": "Our DFT code for the forces and phonopy 4.13 for the interpolation, with our own scripts for the force constants and sums", "known_error": "In our tests of r²SCAN, 11 of 136 crystals with a measured structure had an imaginary mode, and in 7 crystals whose lowest mode was at 20i to 73i cm⁻¹, VASP's lay within 9 cm⁻¹ of it."}, "notes": ["The force constants are from frozen waves at 6 distinct wavevectors, on a superlattice that is at least 8 Å across.", "The LO–TO splitting is from Born charges and ε∞ found by perturbation theory in our DFT code with r²SCAN.", "The optical frequencies at Γ are without the shift of the longitudinal modes.", "The zone's boundary is listed only where a wave doubles the cell.", "The dispersion's lines are in the reciprocal axes of the conventional cell, and run from Γ up to the wave that doubles the primitive cell. A point with * is interpolated, which is least sure for the lowest branches, and can make a real mode imaginary. At ζ = 0 the longitudinal modes have their shift for that direction. On a superlattice under 10 Å across, a low mode with * can be off by half or more, as one was in our test of HfVGe.", "A negative frequency is an imaginary one.", "Wavevectors q are in the reciprocal axes of the conventional cell.", "The values leave out spin–orbit coupling.", "The remaining notes are on the crystal's structure and ground state.", "The gap in r²SCAN+rVV10 is typically 20 to 30% too narrow, by our tests."], "caution": "Some of these results are doubtful; see the notes after them.", "structure": {"cell": {"a": 13.278, "b": 11.462, "c": 4.341, "beta": 117.39}, "sites": [["Sb", "4e", 0, 0.2381, 0.25], ["P", "8f", 0.2387, 0.0819, 0.5578], ["O", "8f", 0.1133, 0.1054, 0.428], ["O", "8f", 0.1772, 0.3303, 0.2309], ["O", "8f", 0.2402, 0.4564, 0.7585], ["F", "4e", 0, 0.7988, 0.25]], "relaxed_in": "r²SCAN+rVV10", "starting_structure": "a calculated one from the Alexandria database"}, "values": {"has_imaginary_modes": true, "most_imaginary_frequency_cm-1": -190, "most_imaginary_at": "Γ", "highest_frequency_cm-1": 1343, "optical_frequencies_at_gamma_cm-1": [-190, -188, 45, 46, 74, 88, 115, 130, 133, 135, 161, 164, 171, 177, 197, 201, 208, 212, 224, 234, 245, 264, 271, 285, 292, 332, 360, 385, 385, 390, 394, 452, 463, 490, 496, 505, 505, 563, 576, 598, 600, 700, 707, 790, 802, 915, 916, 1015, 1050, 1063, 1069, 1113, 1138, 1261, 1262, 1268, 1303], "highest_longitudinal_frequency_at_gamma_cm-1": 1340, "frequencies_at_zone_boundary_cm-1": {"q = (1/2, 1/2, 0)": [-187, -186, 23, 37, 47, 51, 69, 72, 72, 117, 137, 138, 145, 150, 157, 172, 182, 188, 197, 210, 220, 220, 226, 256, 268, 271, 289, 296, 344, 361, 388, 390, 394, 398, 452, 463, 492, 501, 501, 514, 565, 575, 599, 600, 702, 705, 801, 802, 916, 916, 1019, 1063, 1067, 1074, 1147, 1162, 1256, 1265, 1296, 1326], "q = (1, 0, 0)": [-186, -185, 16, 28, 53, 70, 71, 76, 90, 106, 114, 138, 141, 145, 157, 167, 183, 191, 194, 196, 220, 220, 235, 259, 272, 283, 284, 295, 356, 362, 382, 390, 397, 414, 439, 467, 494, 501, 503, 509, 567, 576, 596, 600, 700, 705, 790, 810, 916, 916, 1020, 1059, 1063, 1125, 1133, 1168, 1239, 1266, 1276, 1342], "q = (1/2, 1/2, 1/2)": [56, 74, 80, 87, 89, 98, 99, 128, 133, 134, 136, 145, 152, 168, 184, 189, 199, 217, 220, 226, 240, 245, 296, 303, 306, 311, 341, 349, 352, 360, 384, 390, 439, 454, 455, 467, 473, 475, 478, 479, 559, 559, 567, 567, 770, 770, 772, 776, 996, 997, 1006, 1035, 1086, 1091, 1105, 1110, 1250, 1257, 1259, 1286], "q = (1, 0, 1/2)": [64, 64, 92, 92, 101, 101, 107, 107, 137, 137, 146, 146, 161, 161, 187, 187, 211, 211, 224, 224, 242, 242, 304, 304, 308, 308, 345, 345, 355, 355, 376, 376, 441, 441, 464, 464, 475, 475, 485, 485, 559, 559, 567, 567, 772, 772, 773, 773, 996, 996, 1015, 1015, 1092, 1092, 1108, 1108, 1257, 1257, 1269, 1269], "q = (0, 0, 1/2)": [74, 74, 83, 83, 87, 87, 115, 115, 130, 130, 148, 148, 152, 152, 179, 179, 206, 206, 228, 228, 241, 241, 294, 294, 310, 310, 341, 341, 363, 363, 397, 397, 445, 445, 459, 459, 474, 474, 478, 478, 559, 559, 567, 567, 770, 770, 773, 773, 996, 996, 1021, 1021, 1090, 1090, 1106, 1106, 1258, 1258, 1271, 1271]}, "dispersion_cm-1": {"(ζ, 0, 0)": {"ζ = 0": [-190, -184, 0, 0, 0, 45, 46, 74, 88, 116, 133, 135, 143, 161, 164, 177, 190, 197, 201, 208, 224, 233, 239, 245, 266, 271, 285, 292, 354, 360, 385, 390, 394, 400, 452, 463, 490, 497, 505, 505, 563, 576, 598, 600, 701, 707, 790, 802, 916, 916, 1015, 1050, 1063, 1069, 1138, 1165, 1262, 1268, 1303, 1340], "ζ = 1/2*": [-188, -185, 21, 33, 50, 51, 62, 70, 76, 118, 127, 143, 145, 151, 157, 162, 186, 194, 196, 207, 219, 222, 240, 254, 267, 279, 282, 294, 355, 360, 384, 389, 395, 409, 446, 466, 492, 498, 505, 505, 564, 576, 597, 601, 702, 706, 790, 806, 915, 916, 1014, 1058, 1063, 1089, 1135, 1165, 1254, 1269, 1291, 1342], "ζ = 1": [-186, -185, 16, 28, 53, 70, 71, 76, 90, 106, 114, 138, 141, 145, 157, 167, 183, 191, 194, 196, 220, 220, 235, 259, 272, 283, 284, 295, 356, 362, 382, 390, 397, 414, 439, 467, 494, 501, 503, 509, 567, 576, 596, 600, 700, 705, 790, 810, 916, 916, 1020, 1059, 1063, 1125, 1133, 1168, 1239, 1266, 1276, 1342]}, "(0, ζ, 0)": {"ζ = 0": [-190, -188, 0, 0, 0, 45, 46, 74, 88, 115, 130, 133, 139, 161, 171, 171, 177, 197, 201, 208, 212, 224, 233, 256, 264, 271, 292, 292, 332, 360, 385, 390, 391, 394, 459, 463, 490, 496, 505, 523, 563, 576, 600, 600, 700, 707, 802, 810, 915, 916, 1015, 1063, 1069, 1113, 1138, 1157, 1261, 1262, 1268, 1319], "ζ = 1/2*": [-188, -187, -5, 27, 48, 51, 58, 78, 82, 107, 121, 138, 139, 160, 164, 176, 182, 190, 197, 207, 216, 225, 225, 257, 271, 272, 290, 293, 341, 362, 383, 392, 394, 400, 452, 463, 491, 500, 502, 518, 565, 577, 598, 600, 699, 706, 796, 810, 916, 916, 1018, 1063, 1063, 1121, 1128, 1165, 1253, 1263, 1271, 1331], "ζ = 1": [-186, -185, 16, 28, 53, 70, 71, 76, 90, 106, 114, 138, 141, 145, 157, 167, 183, 191, 194, 196, 220, 220, 235, 259, 272, 283, 284, 295, 356, 362, 382, 390, 397, 414, 439, 467, 494, 501, 503, 509, 567, 576, 596, 600, 700, 705, 790, 810, 916, 916, 1020, 1059, 1063, 1125, 1133, 1168, 1239, 1266, 1276, 1342]}, "(0, 0, ζ)": {"ζ = 0": [-190, -52, 0, 0, 0, 45, 46, 74, 88, 125, 133, 135, 145, 161, 164, 177, 182, 197, 201, 208, 224, 233, 234, 245, 271, 278, 285, 292, 339, 360, 385, 390, 391, 394, 452, 463, 490, 505, 505, 541, 565, 576, 598, 600, 704, 707, 790, 802, 916, 984, 1015, 1050, 1063, 1069, 1123, 1138, 1262, 1268, 1285, 1303], "ζ = 1/4*": [41, 45, 47, 71, 85, 87, 106, 116, 122, 128, 132, 154, 154, 162, 178, 186, 187, 201, 202, 222, 232, 234, 258, 265, 276, 296, 306, 314, 344, 371, 373, 386, 402, 411, 446, 456, 477, 510, 519, 527, 558, 560, 575, 586, 719, 726, 795, 805, 948, 994, 1011, 1050, 1069, 1079, 1113, 1129, 1260, 1263, 1278, 1286], "ζ = 1/2": [74, 74, 83, 83, 87, 87, 115, 115, 130, 130, 148, 148, 152, 152, 179, 179, 206, 206, 228, 228, 241, 241, 294, 294, 310, 310, 341, 341, 363, 363, 397, 397, 445, 445, 459, 459, 474, 474, 478, 478, 559, 559, 567, 567, 770, 770, 773, 773, 996, 996, 1021, 1021, 1090, 1090, 1106, 1106, 1258, 1258, 1271, 1271]}}, "density_of_states": {"bin_width_cm-1": 100, "percent_of_modes": [10, 18, 14, 11, 9, 10, 0, 5, 1, 3, 7, 3, 6, 1], "percent_imaginary": 1.3}, "mean_frequency_cm-1": null, "zero_point_energy_meV_per_atom": null, "vibrational_entropy_J_per_K_mol_atoms": null, "isochoric_heat_capacity_J_per_K_mol_atoms": null}, "ground_state": {"method": "r²SCAN+rVV10", "program": "our DFT code", "energy_above_hull_meV_per_atom": 48, "magnetic_order": "none"}, "notes_on_the_results": {"notes": ["There are imaginary modes at 3 of the 6 wavevectors that were calculated. The lowest calculated mode is 190i cm⁻¹ at Γ. It has 60% of its kinetic energy on F and 32% on Sb, and moves the atoms mostly along c. F moves furthest. So the crystal would distort at 0 K, unless zero-point motion prevents it. Heat can make such a structure stable, which harmonic phonons can't show.", "The sums over the modes don't count as values, since they need every mode to be real. With every imaginary mode, which is 1.3% of all, taken as a real one of the same size, the sums over the zone give a mean frequency of 481 cm⁻¹, a zero-point energy of 89.5 meV per atom, and at 298 K an entropy of 18.7 and a heat capacity of 16.6 J/(K·mol of atoms). The lowest gap in the spectrum runs from 601 to 699 cm⁻¹.", "The remaining notes are on the crystal's structure and ground state.", "The crystal's relaxation moved far from the starting structure."]}, "run_times": {"this_property": ["Our DFT code, r²SCAN+rVV10 single point, 33 runs (20 atoms, 32 k-points): 11 to 21 s each on 4 vCPUs (AMD EPYC), summing to 9.2 min.", "Our DFT code, r²SCAN+rVV10 single point, 106 runs (40 atoms, 16 k-points): 8 to 18 s each on 16 vCPUs, summing to 23 min.", "Our DFT code, r²SCAN DFPT permittivity and Born charges with their ground state (20 atoms, 36 k-points, further k-points of its own for the field's response): 22 s on 16 vCPUs (AMD EPYC).", "phonopy, phonon spectrum and thermal properties from given force constants (20 atoms): 16 s on 4 vCPUs (Intel Xeon).", "phonopy, phonon density of states from given force constants (20 atoms): 5 s on 4 vCPUs (Intel Xeon).", "phonopy, phonon dispersion from given force constants (20 atoms): 2 s on 4 vCPUs (Intel Xeon).", "Together these used 6.8 vCPU-hours."]}}